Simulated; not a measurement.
{"formula": "Na2AuAs", "space_group": "Cmcm", "property": "orbital make-up of the electronic states", "method": {"name": "r²SCAN, with Löwdin's projections of the states", "program": "our DFT code", "known_error": "In our tests on 61 crystals, our DFT code and VASP agreed within 0.05 eV on a centre and 1 point on a share nine times in ten, but another choice of orbitals often changes a share by 10 to 60% of itself, and typically moves a centre by 0.1 eV, or by 0.3 for an early metal's d and 0.7 for a metal's p."}, "notes": ["Our DFT code projects the states on free atoms' orbitals, made orthogonal by Löwdin's method, and our own script averages over energy, so counts and shares are approximate.", "A shell's centre is the mean energy of the middle 80% of its filled states, over all its element's atoms, and its marks are the means around their 10% and 90% points. Its count includes its share of the bonds, so a formally empty shell has one too.", "Energies are from the valence-band top, and states are counted down to −12 eV, or −17 for As 4s and As 4p. A shell may have gaps between its marks, so its centre is a mean and needn't be a level. Weight in a distant band can pull a mark far out, and the centre too.", "The shares of the highest filled and the lowest empty state are means over any states that are degenerate with them. Those within 0.3 eV can differ, since a flatter band nearby can outweigh that state.", "These states are calculated without spin–orbit coupling, which would split Au 5d.", "The remaining notes are on the crystal's structure and ground state.", "With spin–orbit coupling a gap in r²SCAN is usually too narrow, so it needn't be nearer the real one than the gap without."], "caution": "Some of these results are doubtful; see the notes after them.", "structure": {"cell": {"a": 8.792, "b": 7.092, "c": 5.755}, "sites": [["Na", "8g", 0.1792, 0.3464, 0.25], ["Au", "4a", 0, 0, 0], ["As", "4c", 0, 0.71, 0.25]], "relaxed_in": "r²SCAN", "starting_structure": "a calculated one from the Materials Project"}, "values": {"filled_shells": {"Au 5d": {"electrons_per_atom": 9.7, "centre_eV": -4.19, "lower_mark_eV": -5.3, "upper_mark_eV": -2.8}, "As 4s": {"electrons_per_atom": 1.7, "centre_eV": -10.3, "lower_mark_eV": -11.1, "upper_mark_eV": -5.7}, "As 4p": {"electrons_per_atom": 4.4, "centre_eV": -1.97, "lower_mark_eV": -4.9, "upper_mark_eV": -0.5}}, "shares_within_0.3_eV_of_the_valence_band_top_percent": {"As 4p": 55, "Au 5d": 29, "the rest": 16}, "shares_within_0.3_eV_of_the_conduction_band_bottom_percent": {"As 4p": 8, "As 4s": 2, "Au 5d": 1, "the rest": 89}, "shares_of_the_highest_filled_state_percent": {"Au 5d": 44, "As 4p": 34, "the rest": 22}, "shares_of_the_lowest_empty_state_percent": {"the rest": 99}}, "ground_state": {"method": "r²SCAN", "program": "our DFT code", "energy_above_hull_meV_per_atom": 0, "magnetic_order": "none"}, "notes_on_the_results": {"notes": ["The rest of the states lies in shells that aren't named, such as most elements' outer s, or in no orbital, as between the atoms. At the conduction-band bottom it is so large that the named shells are a poor description. Most metals' empty p shells aren't projected on, so their neighbours' counts and shares take in part of that weight.", "The remaining notes are on the crystal's structure and ground state.", "At its size, the gap in r²SCAN is typically 20 to 40% too narrow, by our tests, and can be under half the real one."]}, "run_times": {"this_property": ["Our DFT code, r²SCAN single point with density of states (8 atoms, 180 k-points, 10×10×10 k-mesh for the density of states): 17 s on 16 vCPUs (AMD EPYC)."]}}